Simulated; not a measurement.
{"case": "Sb in place of Si at the interface of ScSi(010) on Si(001)", "method": "The results below are calculated by density functional theory, and not measured. Each follows the name of its functional. The learned potential PET-MAD relaxed 157 starting structures. From its lowest, undistorted sites and displacements of the best, r²SCAN in our DFT code (PAW, 500 eV, Gaussian smearing of 0.1 eV) relaxed 16 to 0.02 eV/Å on a shifted 3×3 k-mesh, and gave the listed sites' values on 6×6. The slab has a dipole correction. Its two ends are held, at the distance that PET-MAD's relaxation or else the clean cell gave, unless r²SCAN's stress across it was over 0.3 GPa and so reset that. HSE06, also in our DFT code, ran on the whole cell at r²SCAN's structures. Its value is its difference from r²SCAN on 4×4, added to r²SCAN's. Taking that on 3×3 instead moves the energies and shifts that are given by up to 0.01 eV. For 4 of HSE06's sites our DFT code warned that a state with a gap or unpaired electrons might lie lower, which wasn't pursued. Band edges are the bulk crystal's in the same functional, placed in the cell by the potential at its atoms. For the lower density, only each region's lowest site, and any undistorted rival of a distorted one, were relaxed again by r²SCAN in a wider cell, with spin where they had it and values on 2×2. The meshes leave a change of under about 0.03 eV between the densities unresolved. A site has spin only where a moment is given. Nothing has spin–orbit coupling.", "check_against_measurements": "This method failed its check against measurements: r²SCAN missed 14 segregation and partition energies at silicides and germanides by 0.46 eV (root mean square), against 0.28 eV for guessing zero, though nearly all of those rest on one study each and about half weren't at equilibrium. Its shifts at the lowest site missed 22 measured changes in the effective barrier, mostly at unknown densities of dopant, by 0.26 eV, against 0.29 eV for guessing no change, and had the right sign for only 11 of the 15 that were 0.1 eV or more. No measurement tested the segregation energy from the semiconductor's interior, which site is lowest, the barriers themselves, or any value in HSE06 or at the lower density.", "numerical_checks": "In 24 cases at contacts, r²SCAN single points in VASP came within 0.08 eV of our DFT code's for one segregation energy each and any shift, and a finer k-mesh moved those by up to 0.04 eV. A longer search found no lower site for that energy but for a form of Se in Si that only a dense sheet can take. A slab thinner by a fifth moved four dopants' energies at one contact by up to 0.07 eV from the semiconductor's interior and 0.13 eV from the metal's.", "limits": "This is one ordered interface at 0 K, with one dopant atom in each cell. It has no steps, dislocations, vacancies, clusters or second phases, which can dominate a real sample, and nothing tests whether so much of the dopant would dissolve.", "interface": "Calculated figures here are r²SCAN's, unless another method is named. ScSi (CrB type, space group Cmcm, with a = 3.99, b = 9.89 and c = 3.66 Å before straining) is laid with its (010) face on Si(001), and its [1 0 0] direction along the semiconductor's [1 1 0]. The semiconductor has r²SCAN's own lattice, and the contact is strained to fit it, by −3.5% along that direction and +5.1% across it. That leaves it under a mean tension of 1.7 GPa, which a relaxed film lacks. That stress lowers a dopant's energy inside the contact by about 0.05 eV for each 5 Å³ that it adds, and does the opposite for one that shrinks the crystal. This orientation was picked because it fits a small cell, and needn't be the one in which a real film grows. The Si ends in a plane of 4 Si. The next plane has 4 Sc, and the one over it 4 Sc. The bonds from the semiconductor to the contact, up to 1.2 times the sum of the covalent radii, are 28 Si–Sc of 2.73 to 2.82 Å. The slab has 29 Å of the semiconductor under 15 Å of the contact. The contact's far face is held on the strained crystal's sites, and is bare. Hydrogen closes every bond of the semiconductor's far face. In r²SCAN the Fermi level lies in or close to the conduction band, so carriers bend the bands, by 0.09 eV between a depth of 8 Å and where the barrier is read. The learned potential PET-MAD searched over where each crystal ends and how the two lie, with single atoms of Sc and Si added or removed, and r²SCAN relaxed 6 of its lowest structures. The lowest of those was taken. Short anneals with that potential then found no lower arrangement of the same atoms. The search may have missed a lower structure, and kept only abrupt ones, so any mixing or further reaction of the two crystals is left out. The structure wasn't compared with a measured one.", "definitions": "The segregation energy is that of the cell with Sb on the lowest site found at the interface, less that with it on the lowest found in one side's interior, both in place of Si. It is negative where the dopant prefers the interface, which reaches from about 3.8 Å under the boundary to 3.8 Å over it. The boundary is the height at which Si, below, meets ScSi. The energies in sites count from that lowest site at the interface. Every cell is neutral and has one dopant, so in an interior too the dopants form a sheet. Its carriers can pass to the other side, 1 to 2 nm away, so that reference isn't a bulk crystal's at a set Fermi level. The shift is the doped cell's barrier for electrons less the clean cell's, from the electrostatic potential at the deep atoms of each side, so that it includes any band bending in the first 1 to 2 nm. The barrier for holes changes by as much the other way. A barrier lies between the Fermi level and a band edge of bulk Si, and is negative where the Fermi level is in that band. Sb was also tried in place of Sc or as an interstitial, with DFT only where the potential put that near the lowest. Sites that replace different atoms are compared at the chemical potentials that the crystals Si and ScSi set.", "warnings": ["Some of these results are doubtful; see the notes after them."], "dopant_density_in_1e14_per_cm2": 1.69, "segregation_energy_eV": {"from the interior of Si": {"r2SCAN": null, "HSE06": null}, "from the interior of ScSi": {"r2SCAN": -0.33, "HSE06": -0.44}}, "electron_barrier_shift_eV": {"r2SCAN": null, "HSE06": null}, "lowest_site_at_the_interface": {"relaxed_in": "r2SCAN", "place": "the first atomic layer of Si", "sort": "in place of Si", "height_over_the_boundary_A": -0.4, "neighbours": "5 Sc at 2.82 to 2.93 Å", "replaces_atom": 87, "an_atom_beside_it_bonds_to_one_beside_its_copy_in_the_next_cell": true, "largest_move_of_another_atom_A": 0.8}, "partition_energy_eV": {"inside ScSi less inside Si": {"r2SCAN": -0.74, "HSE06": -0.8}}, "barriers_eV": {"r2SCAN": {"clean": {"for electrons": -0.04, "for holes": 0.82}}, "HSE06": {"clean": {"for electrons": -0.01, "for holes": 1.16}}}, "at_a_lower_density_in_r2SCAN": {"dopant_density_in_1e14_per_cm2": 0.42, "segregation_energy_eV": {"from the interior of Si": -0.77, "from the interior of ScSi": -0.04}, "electron_barrier_shift_eV": 0.0, "neighbours_at_the_interface": "2 Si at 2.67 Å and 5 Sc at 2.87 to 2.88 Å"}, "sites": [{"relaxed_in": "r2SCAN", "place": "the interior of Si", "sort": "in place of Si", "height_over_the_boundary_A": -15.3, "neighbours": "4 Si at 2.57 Å", "replaces_atom": 43, "counts_as_the_interface": false, "energy_eV": {"r2SCAN": 1.07, "HSE06": 1.24}}, {"relaxed_in": "r2SCAN", "place": "the seventh atomic layer of Si", "sort": "in place of Si", "height_over_the_boundary_A": -8.5, "neighbours": "4 Si at 2.57 Å", "replaces_atom": 48, "counts_as_the_interface": false, "energy_eV": {"r2SCAN": 1.08}}, {"relaxed_in": "r2SCAN", "place": "the third atomic layer of Si", "sort": "in place of Si", "height_over_the_boundary_A": -3.2, "neighbours": "4 Si at 2.56 to 2.57 Å and 1 Sc at 3.57 Å", "replaces_atom": 85, "counts_as_the_interface": true, "energy_eV": {"r2SCAN": 1.19, "HSE06": 1.3}, "electron_barrier_shift_eV": {"r2SCAN": 0.03, "HSE06": 0.05}}, {"relaxed_in": "r2SCAN", "place": "the first atomic layer of Si", "sort": "in place of Si", "height_over_the_boundary_A": -0.4, "neighbours": "5 Sc at 2.82 to 2.93 Å", "replaces_atom": 87, "an_atom_beside_it_bonds_to_one_beside_its_copy_in_the_next_cell": true, "largest_move_of_another_atom_A": 0.8, "counts_as_the_interface": true, "energy_eV": {"r2SCAN": 0.0, "HSE06": 0.0}, "electron_barrier_shift_eV": {"r2SCAN": null, "HSE06": null}}, {"relaxed_in": "r2SCAN", "place": "the third atomic layer of ScSi", "sort": "in place of Si", "height_over_the_boundary_A": 2.9, "neighbours": "2 Si at 2.73 Å and 7 Sc at 2.82 to 3.04 Å", "replaces_atom": 90, "counts_as_the_interface": true, "energy_eV": {"r2SCAN": 0.42}, "electron_barrier_shift_eV": {"r2SCAN": 0.0}}, {"relaxed_in": "r2SCAN", "place": "the interior of ScSi", "sort": "in place of Si", "height_over_the_boundary_A": 9.7, "neighbours": "2 Si at 2.72 Å and 7 Sc at 2.80 to 3.04 Å", "replaces_atom": 122, "counts_as_the_interface": false, "energy_eV": {"r2SCAN": 0.33, "HSE06": 0.44}}], "change_in_an_electrons_potential_energy": {"about": "In r²SCAN, with the dopant on that lowest site: the median over the other atoms in slices of 4 Å, against the deep atoms of Si.", "height_over_the_boundary_A": [-29, -26, -22, -18, -14, -10, -6, -2, 2, 6, 10, 14], "eV": [0.0, 0.0, 0.0, 0.0, 0.01, 0.03, 0.03, 0.1, -0.07, -0.06, -0.07, -0.07]}, "why_null": ["For r²SCAN's segregation energy from Si, HSE06's segregation energy from Si, r²SCAN's shift, HSE06's shift and a shift in sites: a site's form may exist only in a dense sheet, and no wider cell bore it out."], "structures": {"about": "Cartesian positions in Å, both relaxed in r²SCAN. The doped one has the lowest site at the interface, and began from PET-MAD's relaxed structure. Atoms count from 1.", "cell": [[7.6993, 0.0, 0.0], [0.0, 7.6993, 0.0], [0.0, 0.0, 58.3135]], "boundary_z": 36.73, "held_atoms": [1, 2, 9, 10, 17, 18, 25, 26, 33, 34, 35, 36, 37, 38, 39, 40, 123, 124, 131, 132, 139, 140, 147, 148], "clean": ["Si 1.607 5.764 7.814", "Si 1.955 7.689 9.099", "Si 3.876 3.839 10.459", "Si 3.839 5.764 11.820", "Si 5.763 1.915 13.182", "Si 5.765 3.840 14.543", "Si 7.690 7.690 15.905", "Si 7.689 1.916 17.267", "Si 1.607 1.914 7.814", "Si 1.955 3.839 9.099", "Si 3.876 7.689 10.460", "Si 3.839 1.915 11.820", "Si 5.763 5.765 13.181", "Si 5.765 7.689 14.543", "Si 7.690 3.840 15.905", "Si 7.689 5.765 17.268", "Si 5.457 5.764 7.813", "Si 5.805 7.689 9.099", "Si 0.026 3.840 10.459", "Si 7.688 5.764 11.820", "Si 1.914 1.915 13.182", "Si 1.916 3.840 14.543", "Si 3.840 7.690 15.905", "Si 3.840 1.916 17.267", "Si 5.457 1.914 7.814", "Si 5.805 3.839 9.099", "Si 0.026 7.689 10.460", "Si 7.688 1.915 11.820", "Si 1.914 5.765 13.182", "Si 1.916 7.690 14.543", "Si 3.840 3.841 15.905", "Si 3.840 5.765 17.267", "H 0.133 5.764 7.613", "H 2.172 5.764 6.440", "H 2.174 1.914 6.441", "H 0.134 1.914 7.611", "H 3.983 5.764 7.611", "H 6.024 5.764 6.440", "H 3.983 1.914 7.613", "H 6.022 1.914 6.440", "Si 1.915 5.766 18.630", "Si 1.915 7.691 19.992", "Si 3.839 3.841 21.354", "Si 3.840 5.766 22.716", "Si 5.764 1.917 24.078", "Si 5.765 3.842 25.441", "Si 7.690 7.691 26.803", "Si 7.690 1.917 28.165", "Si 1.915 5.766 29.527", "Si 1.915 7.691 30.888", "Si 3.840 3.840 32.250", "Si 1.915 1.916 18.630", "Si 1.915 3.841 19.992", "Si 3.839 7.691 21.354", "Si 3.840 1.917 22.716", "Si 5.764 5.766 24.078", "Si 5.765 7.691 25.441", "Si 7.690 3.841 26.803", "Si 7.690 5.766 28.165", "Si 1.915 1.916 29.527", "Si 1.915 3.841 30.888", "Si 3.840 7.690 32.250", "Si 5.764 5.766 18.630", "Si 5.764 7.691 19.992", "Si 7.689 3.841 21.354", "Si 7.689 5.766 22.716", "Si 1.915 1.917 24.078", "Si 1.915 3.842 25.441", "Si 3.840 7.691 26.803", "Si 3.840 1.917 28.165", "Si 5.765 5.766 29.527", "Si 5.765 7.691 30.888", "Si 7.690 3.841 32.250", "Si 5.764 1.916 18.630", "Si 5.764 3.841 19.992", "Si 7.689 7.691 21.354", "Si 7.689 1.917 22.716", "Si 1.915 5.766 24.078", "Si 1.915 7.691 25.441", "Si 3.840 3.841 26.803", "Si 3.840 5.766 28.165", "Si 5.765 1.916 29.527", "Si 5.765 3.841 30.888", "Si 7.690 7.690 32.250", "Si 3.840 5.765 33.601", "Si 5.765 1.916 34.951", "Si 5.765 3.841 36.452", "Sc 3.840 1.916 37.020", "Sc 5.765 3.842 39.175", "Si 3.840 1.917 39.767", "Sc 3.840 7.691 41.947", "Si 5.765 1.917 41.341", "Si 3.840 1.916 33.601", "Si 5.765 5.765 34.951", "Si 5.764 7.690 36.452", "Sc 3.840 5.765 37.020", "Sc 5.765 7.691 39.175", "Si 3.840 5.766 39.767", "Sc 3.840 3.842 41.946", "Si 5.765 5.767 41.341", "Si 7.690 5.765 33.601", "Si 1.915 1.916 34.951", "Si 1.915 3.841 36.452", "Sc 7.690 1.915 37.020", "Sc 1.915 3.842 39.175", "Si 7.690 1.917 39.767", "Sc 7.690 7.692 41.947", "Si 1.915 1.917 41.341", "Si 7.690 1.916 33.601", "Si 1.915 5.765 34.951", "Si 1.916 7.690 36.452", "Sc 7.690 5.766 37.020", "Sc 1.916 7.691 39.175", "Si 7.690 5.767 39.767", "Sc 7.690 3.842 41.946", "Si 1.915 5.767 41.341", "Sc 1.915 5.769 44.113", "Si 7.690 3.844 44.716", "Sc 7.689 1.919 46.881", "Sc 1.914 3.844 49.073", "Si 7.689 1.919 49.648", "Si 1.915 3.844 46.290", "Sc 7.689 7.694 51.813", "Si 1.914 1.920 51.221", "Sc 1.915 1.919 44.113", "Si 7.690 7.693 44.716", "Sc 7.689 5.769 46.881", "Sc 1.915 7.694 49.073", "Si 7.689 5.769 49.648", "Si 1.915 7.694 46.290", "Sc 7.689 3.845 51.813", "Si 1.914 5.769 51.221", "Sc 5.765 5.769 44.113", "Si 3.840 3.844 44.716", "Sc 3.840 1.919 46.881", "Sc 5.764 3.844 49.073", "Si 3.839 1.920 49.648", "Si 5.765 3.844 46.290", "Sc 3.839 7.694 51.813", "Si 5.764 1.920 51.221", "Sc 5.765 1.919 44.113", "Si 3.840 7.693 44.716", "Sc 3.840 5.769 46.881", "Sc 5.764 7.694 49.073", "Si 3.839 5.769 49.648", "Si 5.765 7.693 46.290", "Sc 3.839 3.845 51.813", "Si 5.764 5.769 51.221"], "doped": ["Si 1.607 5.764 7.761", "Si 1.955 7.689 9.046", "Si 3.876 3.839 10.406", "Si 3.840 5.764 11.766", "Si 5.765 1.914 13.127", "Si 5.769 3.840 14.488", "Si 7.694 7.690 15.851", "Si 7.695 1.916 17.212", "Si 1.607 1.914 7.760", "Si 1.955 3.839 9.046", "Si 3.876 7.689 10.406", "Si 3.840 1.914 11.766", "Si 5.765 5.764 13.127", "Si 5.769 7.689 14.489", "Si 7.694 3.840 15.850", "Si 7.695 5.764 17.212", "Si 5.457 5.764 7.760", "Si 5.805 7.689 9.046", "Si 0.026 3.839 10.406", "Si 7.690 5.764 11.766", "Si 1.916 1.915 13.128", "Si 1.920 3.840 14.489", "Si 3.845 7.690 15.851", "Si 3.846 1.916 17.212", "Si 5.457 1.914 7.760", "Si 5.805 3.839 9.046", "Si 0.026 7.689 10.406", "Si 7.690 1.914 11.766", "Si 1.916 5.764 13.127", "Si 1.920 7.689 14.489", "Si 3.845 3.840 15.850", "Si 3.846 5.764 17.213", "H 0.133 5.764 7.560", "H 2.172 5.764 6.387", "H 2.174 1.914 6.387", "H 0.134 1.914 7.558", "H 3.983 5.764 7.557", "H 6.024 5.764 6.387", "H 3.983 1.914 7.560", "H 6.022 1.914 6.387", "Si 1.920 5.764 18.574", "Si 1.921 7.691 19.932", "Si 3.846 3.842 21.301", "Si 3.844 5.770 22.660", "Si 5.770 1.912 24.018", "Si 5.769 3.844 25.365", "Si 7.696 7.694 26.757", "Si 7.685 1.932 28.107", "Si 1.918 5.733 29.454", "Si 1.917 7.694 30.732", "Si 3.871 3.845 32.240", "Si 1.921 1.917 18.574", "Si 1.921 3.841 19.938", "Si 3.843 7.692 21.296", "Si 3.844 1.915 22.660", "Si 5.770 5.775 24.019", "Si 5.769 7.693 25.394", "Si 7.681 3.845 26.734", "Si 7.685 5.757 28.108", "Si 1.917 1.956 29.455", "Si 1.917 3.845 30.887", "Si 3.774 7.695 32.141", "Si 5.770 5.765 18.575", "Si 5.771 7.691 19.937", "Si 7.695 3.842 21.301", "Si 7.696 5.770 22.660", "Si 1.920 1.918 24.025", "Si 1.919 3.844 25.387", "Si 3.841 7.694 26.757", "Si 3.849 1.932 28.107", "Si 5.767 5.774 29.483", "Si 5.766 7.695 30.861", "Si 7.662 3.845 32.239", "Si 5.770 1.916 18.575", "Si 5.771 3.841 19.938", "Si 7.698 7.692 21.296", "Si 7.696 1.915 22.660", "Si 1.920 5.769 24.025", "Si 1.919 7.693 25.391", "Si 3.856 3.844 26.734", "Si 3.849 5.757 28.107", "Si 5.767 1.915 29.483", "Si 5.766 3.845 30.840", "Si 7.759 7.695 32.140", "Si 3.823 5.807 33.542", "Si 5.764 1.190 34.670", "Sb 5.766 3.845 36.263", "Sc 3.859 1.887 36.948", "Sc 5.766 3.845 39.198", "Si 3.838 1.923 39.751", "Sc 3.825 7.695 41.946", "Si 5.766 1.925 41.356", "Si 3.824 1.884 33.542", "Si 5.764 6.499 34.671", "Si 5.764 7.695 36.710", "Sc 3.860 5.804 36.947", "Sc 5.766 7.695 39.289", "Si 3.837 5.768 39.750", "Sc 3.839 3.846 41.944", "Si 5.766 5.766 41.357", "Si 7.705 5.807 33.540", "Si 1.914 1.938 34.901", "Si 1.916 3.846 36.437", "Sc 7.672 1.886 36.948", "Sc 1.916 3.845 39.144", "Si 7.694 1.923 39.751", "Sc 7.707 7.695 41.946", "Si 1.916 1.928 41.323", "Si 7.705 1.884 33.541", "Si 1.914 5.752 34.901", "Si 1.916 7.694 36.394", "Sc 7.671 5.804 36.948", "Sc 1.916 7.695 39.152", "Si 7.695 5.768 39.750", "Sc 7.692 3.846 41.944", "Si 1.916 5.763 41.322", "Sc 1.916 5.769 44.105", "Si 7.690 3.845 44.716", "Sc 7.691 1.921 46.881", "Sc 1.915 3.844 49.073", "Si 7.689 1.920 49.649", "Si 1.915 3.846 46.288", "Sc 7.689 7.694 51.814", "Si 1.914 1.920 51.221", "Sc 1.916 1.921 44.105", "Si 7.690 7.695 44.718", "Sc 7.691 5.770 46.881", "Sc 1.915 7.694 49.074", "Si 7.689 5.769 49.649", "Si 1.915 7.695 46.290", "Sc 7.689 3.845 51.814", "Si 1.914 5.769 51.221", "Sc 5.766 5.766 44.117", "Si 3.840 3.845 44.716", "Sc 3.839 1.921 46.881", "Sc 5.764 3.844 49.075", "Si 3.839 1.920 49.649", "Si 5.765 3.846 46.293", "Sc 3.839 7.694 51.814", "Si 5.764 1.920 51.221", "Sc 5.765 1.924 44.117", "Si 3.841 7.695 44.718", "Sc 3.839 5.770 46.881", "Sc 5.764 7.694 49.074", "Si 3.839 5.769 49.649", "Si 5.765 7.695 46.289", "Sc 3.839 3.845 51.814", "Si 5.764 5.769 51.221"]}, "notes_on_the_results": {"warnings": ["In r²SCAN the Fermi level of the clean cell lies at or past a band edge of Si. Carriers then limit the shift, which depends on the method's gap and the slab's thickness.", "In HSE06 the Fermi level of the clean cell lies at or past a band edge of Si. Carriers then limit the shift, which depends on the method's gap and the slab's thickness.", "On one or more of the main sites, an atom beside Sb bonds to one beside its copy in the next cell. A lone dopant may not be able to take that form, so any values at the lower density are the better guide.", "In r²SCAN the segregation energy from ScSi changes by +0.29 eV at the lower density, so the main value isn't a lone dopant's."]}, "run_times": ["r²SCAN relaxation in our DFT code, 19 runs (148 atoms): 145 to 334 s each on 16 vCPUs (AMD EPYC).", "search of the dopant's sites with the learned potential PET-MAD (148 atoms): 326 s on 16 vCPUs (Intel Xeon).", "r²SCAN single point in our DFT code, 22 runs (2 to 148 atoms): 3 to 663 s each on 16 vCPUs (AMD EPYC).", "HSE06 single point in our DFT code, 10 runs (148 atoms): 241 to 439 s each on 32 vCPUs (AMD EPYC).", "run in our DFT code that needed a larger machine, 5 runs (592 atoms): 538 to 883 s each on 60 vCPUs (AMD EPYC, Intel Xeon).", "r²SCAN relaxation in our DFT code, 5 runs (592 atoms): 753 to 1,589 s each on 60 vCPUs (Intel Xeon).", "run in our DFT code that needed a larger machine, 2 runs (592 atoms): 289 to 728 s each on 32 vCPUs (AMD EPYC).", "r²SCAN single point in our DFT code, 2 runs (592 atoms): 481 to 666 s each on 60 vCPUs (Intel Xeon).", "r²SCAN single point in our DFT code, 3 runs (592 atoms): 839 to 879 s each on 32 vCPUs (AMD EPYC).", "r²SCAN band edges of a bulk crystal in our DFT code, 2 runs (2 atoms): 5 s each on 16 vCPUs (AMD EPYC).", "HSE06 band edges of a bulk crystal in our DFT code (2 atoms): 7 s on 16 vCPUs (AMD EPYC)."]}